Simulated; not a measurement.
{"formula": "Cu2HgGeS4", "space_group": "I-42m", "property": "point defect", "of": {"defect": "La on Hg's site"}, "method": {"name": "HSE06 supercell at one k-point, with the atoms held where r²SCAN left them after a search in PBEsol, and corrected for its size", "program": "VASP 6.6.1, with our DFT code for the band gap and the permittivities, and pydefect 0.10.1 for the correction", "known_error": "Twenty donors' levels were 0.13 eV from measured ones on average, but the eight deeper than 0.1 eV were 0.3 off and the worst 1.2."}, "notes": ["Where La has a partly filled d or f shell, its levels are less sure, since its structures and spins are r²SCAN's, and a hybrid too can misplace such a shell.", "A DX centre isn't ruled out, since the search has missed that deep state of charge −1 in other such donors. Only the nearest neighbours are listed, so longer bonds may be left out.", "A shallow level's depth isn't the hybrid's own, since the model takes its mass and permittivity from the study in r²SCAN.", "The remaining notes are on the crystal's structure and ground state.", "The ground state's two gaps alone don't show whether spin–orbit coupling has inverted the bands.", "r²SCAN puts Cu's and Ag's filled d levels too high, so such a compound's gap is typically 0.6 to 1.1 eV too narrow, and can close."], "caution": "Some of these results are doubtful; see the notes after them.", "values": {"host_band_gap_eV": 1.08, "stable_charges": [1, 0], "transition_levels": [{"charges": "+1/0", "above_valence_band_eV": 1.08, "below_conduction_band_eV": 0.0, "kind": "shallow donor"}]}, "structure": {"cell": {"a": 5.507, "c": 10.492}, "sites": [["Cu", "4d", 0, 0.5, 0.25], ["Hg", "2a", 0, 0, 0], ["Ge", "2b", 0, 0, 0.5], ["S", "8i", 0.2251, 0.2251, 0.365]], "relaxed_in": "r²SCAN", "starting_structure": "a measured one from the Crystallography Open Database"}, "ground_state": {"method": "r²SCAN", "program": "our DFT code", "energy_above_hull_meV_per_atom": 0, "magnetic_order": "none"}, "notes_on_the_results": {"notes": ["Charges from +1 to −1 were calculated, in a supercell of 48 atoms whose images lie 10.2 Å apart. There, at one mean-value k-point, away from Γ, VASP relaxed ten defect structures with PBEsol, and then, with r²SCAN, the best at each charge that the defect held. A relaxation stops, often at its first step in the second functional, once it is predicted to gain under 4 meV more in the first or 8 meV in the second, and that gain is counted. One that runs out of steps may have up to 50 meV left. The size correction (after Kumagai and Oba) uses a static permittivity of 12.3 to 15.0 by axis, from our DFT code's perturbation theory with r²SCAN. That functional gives this crystal a direct gap of only 0.31 eV, so the permittivity is a rough one, from a coarse k-mesh that avoids the points of high symmetry.", "VASP then ran HSE06 on two of the defect's structures and on the perfect cell, with the atoms held. Those are the states that were stable in r²SCAN or might become so, and the hybrid hasn't tested any other charge. The valence-band top is the perfect cell's highest level, moved by r²SCAN's step from its k-point to the true top, and the gap of 1.1 eV is HSE06's by our DFT code. These values leave out spin–orbit coupling, which narrows the ground state's gap by 0.03 eV.", "As the Fermi level rises through the gap, the defect's charge goes from +1 to 0. (+1/0) is shallow: no deeper state of its electron was found, and a hydrogen-like model with a calculated band mass of 0.12 free-electron masses binds it by under 0.01 eV. No negative state was found to be stable in the gap.", "Counting from the valence-band top, the study from r²SCAN's energies, in the same gap, has (+1/0) shallow, under 0.01 eV from the conduction-band bottom by a hydrogen-like model.", "At a charge of +1, it has 4 S at 2.74 to 2.79 Å, where Hg had 4 S at 2.57 Å, and lies 0.3 Å off the site.", "In HSE06 some of the charge is in a band at a charge of 0, so that state is left out.", "These further numbers aren't settled. A state at a charge of 0 isn't counted, since some of the charge is in a band. If it is counted, then by HSE06's own states, at +1 and 0, (+1/0) lies 0.75 eV inside the conduction band. The energy of so spread an electron depends on the cell. At its one k-point, the perfect crystal's lowest empty level lies 1.05 eV above the conduction-band bottom, and the electron gains up to 0.14 eV by exchange with itself."]}, "run_times": {"this_property": ["Our DFT code, HSE06 single point with band energies (8 atoms, 5×5×5 k-mesh, bands at 2 k-points): 45 s on 16 vCPUs (AMD EPYC).", "Our DFT code, r²SCAN single point with band energies (8 atoms, 147 k-points, bands at 4 k-points): 6 s on 4 vCPUs (AMD EPYC).", "Our DFT code, r²SCAN DFPT permittivity and Born charges with their ground state (8 atoms, 75 k-points): 5.3 min on 4 vCPUs (AMD EPYC).", "Our DFT code, r²SCAN DFPT Γ-point phonons with their ground state (8 atoms, 75 k-points): 6.4 min on 16 vCPUs (AMD EPYC).", "pydefect, finite-size charge corrections, 14 runs: 2 s each on 4 vCPUs (Intel Xeon), summing to 28 s.", "Its runs, timed or not, include those on the perfect crystal, and the semilocal search for the defect's structures."]}}